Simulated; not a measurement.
{"formula": "Mg5CdS6", "space_group": "C2/m", "property": "point defect", "of": {"defect": "F on S's site", "site": ["S", "4i", 0.244, 0, 0.7561]}, "method": {"name": "r²SCAN supercell at one k-point, searched from several starting structures in PBEsol, corrected for its size, and set against HSE06's band edges", "program": "VASP 6.6.1, with our DFT code for the band edges and the permittivity, and pydefect 0.10.1 for the correction", "known_error": "Twenty donors' levels were 0.15 eV from measured ones on average, but the seven deeper than 0.1 eV were 0.4 off and the worst 1.4; formation energies were 0.5 eV off for Schottky and Frenkel pairs, nearly all in halides, and a like calculation of neutral oxygen vacancies was 0.8 eV off."}, "notes": ["The remaining notes are on the crystal's structure and ground state.", "The gap in r²SCAN is typically 20 to 30% too narrow, by our tests."], "caution": "Some of these results are doubtful; see the notes after them.", "values": {"host_band_gap_eV": 3.06, "stable_charges": null, "transition_levels": [{"charges": "+1/0", "above_valence_band_eV": null, "below_conduction_band_eV": null}, {"charges": "0/-1", "above_valence_band_eV": null, "below_conduction_band_eV": null}], "formation_energy_with_fermi_level_at_valence_band_top_eV": {"+1": -0.65, "0": null, "-1": 4.84}, "formation_energy_with_fermi_level_in_mid_gap_eV": 0.88, "growth_for_these_energies": {"favours_the_defect": "most", "chemical_potentials_from_elements_at_0_K_eV": {"F": -4.89, "S": -1.62}, "in_equilibrium_with": ["the phases into which the crystal would decompose, in its place", "elemental Cd", "solid CdS from the Materials Project", "solid MgS from the Materials Project", "solid MgF₂ from the Materials Project"]}, "unpaired_electrons": {"+1": 0, "0": 1, "-1": 0}}, "structure": {"cell": {"a": 6.436, "b": 11.143, "c": 6.434, "beta": 109.52}, "sites": [["Mg", "2a", 0, 0, 0], ["Mg", "4g", 0, 0.3349, 0], ["Mg", "4h", 0, 0.1674, 0.5], ["Cd", "2d", 0, 0.5, 0.5], ["S", "4i", 0.244, 0, 0.7561], ["S", "8j", 0.2448, 0.1704, 0.2466]], "relaxed_in": "r²SCAN", "starting_structure": "a calculated one from the Alexandria database"}, "ground_state": {"method": "r²SCAN", "program": "our DFT code", "energy_above_hull_meV_per_atom": 26, "magnetic_order": "none"}, "notes_on_the_results": {"notes": ["Charges from +1 to −1 were calculated, in a supercell of 48 atoms whose images lie 9.8 Å apart. There, at one mean-value k-point, away from Γ, VASP relaxed 13 defect structures with PBEsol, and then, with r²SCAN, the best at each charge that the defect held. A relaxation stops, often at its first step in the second functional, once it is predicted to gain under 4 meV more in the first or 8 meV in the second, and that gain is counted. One that runs out of steps may have up to 50 meV left. The size correction (after Kumagai and Oba) uses a static permittivity of 16.6 to 16.9 by axis. Of two sites it is on the one that is lowest at a charge of +1, by 0.05 eV in PBEsol. Its other charges were started only there, and on another site its levels may differ.", "Aligned by the mean electrostatic potential, HSE06's valence-band top lies 0.42 eV below r²SCAN's, and its conduction-band bottom 0.02 eV above r²SCAN's, whose gap is 2.62 eV with the supercell's settings. Unless it is said below, a deep level stays put while those edges move, so its depth changes by that edge's shift.", "The charges' crossing (+1/−1) lies 2.75 eV above the valence-band top.", "At a charge of +1, it has 3 Mg at 2.14 to 2.20 Å, where S had 5 Mg at 2.56 to 2.63 Å and 1 Cd at 2.69 Å (of which 2 Mg are now 3.33 Å away and 1 Cd is now 3.28 Å away), and lies 0.7 Å off the site. At a charge of −1, it has 3 Mg at 2.00 to 2.11 Å and 1 Cd at 2.73 Å, where S had 5 Mg at 2.56 to 2.63 Å and 1 Cd at 2.69 Å (of which 2 Mg are now 3.53 Å away), and lies 1.1 Å off the site, and one Cd atom has moved 0.9 Å towards the defect's site. At a charge of 0 the defect has the localised electron. 43% of its orbital is on one Cd, with 31% in all on four S nearby. The Cd's 5 bonds to S, of 2.60 to 2.64 Å, lengthen by between 0.09 and 0.37 Å. The Cd moves 0.49 Å relative to those neighbours.", "These energies put the crystal 26 meV per atom above its competing phases of other formulas, which is within the functional's error, so it is taken as level with them, which narrows the chemical potentials' range or fixes them.", "The following capture's numbers are only for information, and aren't settled, since the energy of one of its two charges isn't. At a charge of 0 the defect can capture a hole from the valence-band top, which frees 2.58 eV. The atoms then move, by 5.3 amu^½ Å in mass-weighted distance, and give 0.97 eV to phonons, so the emission peaks at 1.61 eV. Of that relaxation, 0.27 eV is the correction for the cell's size, mostly for the ions' polarisation beyond it. The motion and its forces are only those within the cell. By the forces that set off that motion, the phonons' mean energy is 29 meV, and so the Huang–Rhys factor is 33. That makes the band 0.40 eV wide at half its height in the cold, and 0.55 eV at 300 K. The two states' parabolas cross 0.67 eV up, which is the classical barrier to capture without light. Any error in HSE06's gap passes into these energies.", "At a charge of 0 the electron is loosely trapped. In our tests such ones came out up to 1.1 eV deeper than in HSE06, so that charge's energy and levels aren't settled.", "These numbers aren't settled, and are only for information. The charges that came out stable are +1, 0 and −1. With the Fermi level at the valence-band top, the formation energy came out at 1.93 eV at a charge of 0. A localised carrier's energy is from an orbital of the distorted cell without it, and moves with its band edge from r²SCAN to HSE06. Counted from the valence-band top, the runs put the level (+1/0) at 2.58 eV and the level (0/−1) at 2.92 eV.", "F₂ is taken as no richer than at 1000 K and 1 bar, and all else is at 0 K. With the Fermi level less than 0.65 eV above the valence-band top its energy is below zero, so it would form until it had pushed the Fermi level back.", "Only the nearest neighbours are listed, so longer bonds may be left out. HSE06 often makes so wide a gap too narrow, by a few tenths of an eV or, in the widest, by over 2 eV, so levels may lie further from one edge or both than is given, and one just inside the true gap may be missed. The edges' error also passes into the formation energies of charged states, and of those with a shallow or localised carrier."]}, "run_times": {"this_property": ["Our DFT code, r²SCAN single point (12 atoms, 36 k-points): 10 s on 4 vCPUs (AMD EPYC).", "Our DFT code, HSE06 single point with band energies (12 atoms, 36 k-points, bands at 3 k-points): 44 s on 16 vCPUs (AMD EPYC).", "Our DFT code, r²SCAN single point with band energies (12 atoms, 100 k-points, bands at 4 k-points): 17 s on 4 vCPUs (AMD EPYC).", "Our DFT code, r²SCAN DFPT Γ-point phonons, permittivity and Born charges with their ground state (12 atoms, 80 k-points, further k-points of its own for the field's response): 46 s on 16 vCPUs (AMD EPYC).", "pydefect, finite-size charge corrections, 23 runs: 2 to 3 s each on 4 vCPUs (AMD EPYC), summing to 62 s.", "Its runs, timed or not, include those on the perfect crystal, and any on an element, but not those behind its hull of competing phases."]}}